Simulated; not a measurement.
{"property": "binding energies and charge levels of a defect pair", "host": "rock-salt MgO", "formula": "MgO", "space_group": "Fm-3m", "defect": "F on a site of O next to a vacancy of O", "symbol": "F_O–v_O", "method": "The defects' values and the gaps are calculated by DFT, and not measured. The main ones are the hybrid HSE06's, with PBE0's and r²SCAN's beside them where those were obtained. The program is the DFT code, a plane-wave PAW code, at 420 eV, with one mean-value k-point in each supercell. In every functional the cell is held at r²SCAN's lattice, and the host's sites and the distances between them are r²SCAN's. At each charge r²SCAN relaxed many starts in the small cell (sites, bonds made or broken, spins and random moves), and the best of those in the main cell. HSE06 then relaxed the best few at the charges that might be stable, with further starts where a carrier might settle on one atom. PBE0, whose gap is wider, relaxed HSE06's lowest states again. Charged cells have Kumagai and Oba's correction (Phys. Rev. B 89, 195205), by our own code, with the static permittivity. Band edges are the perfect crystal's in the same functional, a hybrid's from a coarse mesh plus r²SCAN's change to a fine one, and they aren't shifted to the measured gap. As a check of the size, r²SCAN's lowest structures were relaxed again in the large cell. There is no spin–orbit coupling, dispersion term or vibrational energy. Each run's spin is collinear and fixed. Open shells with no net spin were tried only on dangling bonds in a covalent crystal, or where some moments had turned over by themselves. Holes on separate anions were mostly tried only with parallel spins, so their net spin is undecided.", "known_error": "Against 60 measured levels of pairs, most of them in Si and none a deep one in an oxide, this method's HSE06 missed by 0.09 eV on average and by at most 0.42, so close levels or spins may be in the wrong order, and 14 of the 60 came out metastable or at or beyond a band's edge. Against 18 measured binding energies HSE06 missed by 0.21 eV on average and by at most 0.74, nearly always binding too strongly. Other functionals' values weren't checked against measurements. Levels in wide-gap oxides and nitrides are probably less sure, since they move with the share of exact exchange. The large cell moved about 95% of r²SCAN's levels and bindings by 0.09 eV or less, though it tends to move a layered host's further. Searching 61 defects again, with three times the random moves, found a lower state in HSE06 for 5 of them, by 0.2 to 0.5 eV, and at 7 of 183 stable charges.", "definitions": "The two parts are nearest neighbours of their kinds of site, and an interstitial lies beside its partner or on an atom beside it. A binding energy is the separate parts' energy less the pair's, so it's positive where they attract. At a fixed charge the parts share it in the cheapest way that their counted states allow, which may leave a hole (h⁺) or an electron (e⁻) to the crystal. At a given Fermi level each has its own stable charge, and electrons come and go at that level. A neutral defect is the lowest of its neutral state and its charged ones with their carriers given to the crystal, at the band's edge or self-trapped. Each charge has the lowest sites, shape and spin that were found for it, so a level may join states on unlike sites. Levels are thermodynamic. Stable charges, structures and unlabelled values are HSE06's. A level at or just beyond an edge is of a localised state, and may lie inside the real gap, above all where HSE06's is too narrow. Another functional's values are for the same charges, from its own valence band, and may lie outside its own gap. They're left out where no such state was obtained in it, or its lowest isn't counted. A state isn't counted if a carrier has over 30% of its weight spread on the far half of the atoms, so shallow, hydrogen-like levels are missing, and such a donor or acceptor shows as charged across the gap. Nor is one in which the host breaks down at an extreme charge, by joining its anions with more holes than the parts bring or by further atoms leaving their sites, though most that have a milder charge's shape do count, as do most pairs with v_O at +2. Such states weren't searched in full. A state's energy is its cell's less the perfect cell's, with its electrons exchanged at the valence band's top and no reservoir for its atoms. Its nearest atoms are in Å from its middle. An atom's moment is the spin in its share of the cell, which can be a neighbour's dangling bond's. A small v is a vacancy.", "notes_with_values_in_HSE06_unless_they_name_another_method": [], "band_gap_eV": {"HSE06": 6.54, "PBE0": 7.28, "r2SCAN": 5.68}, "binding_energies": {"at_fixed_charge": [{"reaction": "F_O(+1) + v_O(+2) → F_O–v_O(+3)", "binding_eV": {"HSE06": -0.84, "PBE0": -0.84, "r2SCAN": -0.85, "r2SCAN_in_the_large_cell": -0.83}}, {"reaction": "F_O(+1) + v_O(+1) → F_O–v_O(+2)", "binding_eV": {"HSE06": -0.44, "PBE0": -0.44, "r2SCAN": -0.44, "r2SCAN_in_the_large_cell": -0.43}}, {"reaction": "F_O(+1) + v_O(0) → F_O–v_O(+1)", "binding_eV": {"HSE06": 0.04, "PBE0": 0.04, "r2SCAN": 0.04, "r2SCAN_in_the_large_cell": 0.04}}], "by_fermi_level_in_HSE06": [{"fermi_level": "the valence band's top", "reaction": "F_O(+1) + v_O(+2) → F_O–v_O(+3)", "binding_eV": {"HSE06": -0.84}}, {"fermi_level": "mid-gap", "reaction": "F_O(+1) + v_O(+1) → F_O–v_O(+2)", "binding_eV": {"HSE06": -0.44}}, {"fermi_level": "the conduction band's bottom", "reaction": "F_O(+1) + v_O(0) → F_O–v_O(+1)", "binding_eV": {"HSE06": 0.04}}], "between_neutral_defects_in_HSE06": {"binding_eV": {"HSE06": 0.04}, "with_their_carriers_in_the_crystal": ["F_O–v_O(+1)", "F_O(+1)"]}, "further_apart_in_r2SCAN": {"charge": 3, "about": "Some pairings beyond nearest neighbours, on the nearest pair's kinds of site, each relaxed once at its spin, with no search. A negative energy means that it's bound more strongly.", "pairings": [{"sites_apart_Å": 4.21, "energy_above_the_nearest_pair_eV": {"r2SCAN": -0.04}}]}}, "stable_charges_in_HSE06": [3, 2, 1], "charge_transition_levels": [{"transition": "(+3/+2)", "above_valence_band_eV": {"HSE06": 2.16, "PBE0": 2.54, "r2SCAN": 1.35, "r2SCAN_in_the_large_cell": 1.39}, "below_conduction_band_in_HSE06_eV": 4.38}, {"transition": "(+2/+1)", "above_valence_band_eV": {"HSE06": 3.3, "PBE0": 3.67, "r2SCAN": 2.6, "r2SCAN_in_the_large_cell": 2.63}, "below_conduction_band_in_HSE06_eV": 3.24}], "levels_at_or_just_beyond_an_edge_in_HSE06": [{"transition": "(+1/0)", "above_valence_band_eV": {"HSE06": 6.58, "PBE0": 6.97, "r2SCAN": 5.8, "r2SCAN_in_the_large_cell": 5.82}, "below_conduction_band_in_HSE06_eV": -0.04, "below_conduction_band_in_PBE0_eV": 0.31}], "parts_alone": {"F_O": {"stable_charges_in_HSE06": [1], "charge_transition_levels": [], "levels_at_or_just_beyond_an_edge_in_HSE06": [{"transition": "(+1/-1)", "above_valence_band_eV": {"HSE06": 6.85, "PBE0": 7.25, "r2SCAN": 6.15, "r2SCAN_in_the_large_cell": 6.15}, "below_conduction_band_in_HSE06_eV": -0.31, "below_conduction_band_in_PBE0_eV": 0.03}]}, "v_O": {"stable_charges_in_HSE06": [2, 1, 0], "charge_transition_levels": [{"transition": "(+2/+1)", "above_valence_band_eV": {"HSE06": 2.56, "PBE0": 2.93, "r2SCAN": 1.76, "r2SCAN_in_the_large_cell": 1.79}, "below_conduction_band_in_HSE06_eV": 3.98}, {"transition": "(+1/0)", "above_valence_band_eV": {"HSE06": 3.78, "PBE0": 4.15, "r2SCAN": 3.08, "r2SCAN_in_the_large_cell": 3.1}, "below_conduction_band_in_HSE06_eV": 2.76}]}}, "states": [{"method": "HSE06", "charge": 3, "stable_for_fermi_levels_eV": [0.0, 2.16], "net_spin_μB": 0, "structure": "One F lies on a 6-fold site of O, with 6 Mg at 2.18 to 2.30 Å. A 6-fold site of O is empty, 2.90 Å from the F.", "energy_eV": {"HSE06": 322.051}, "of_which_Kumagai_Oba_correction_eV": 1.459, "nearest_atoms": ["F 0.00 1.02 1.02", "Mg 0.00 1.30 -1.14", "Mg 0.00 -1.15 1.30", "Mg -2.19 1.08 1.08", "Mg 2.19 1.08 1.08", "Mg 2.29 -1.03 -1.03", "Mg -2.29 -1.03 -1.03", "Mg 0.00 1.09 3.32", "Mg 0.00 3.32 1.09", "Mg 0.00 -1.03 -3.34", "Mg 0.00 -3.34 -1.03", "O 1.99 1.02 -1.00", "O -1.99 1.02 -1.00", "O -1.99 -1.00 1.01", "O 1.99 -1.00 1.02", "O -2.04 -1.02 -3.07", "O 2.04 -1.02 -3.07", "O -2.04 -3.08 -1.02", "O 2.05 -3.08 -1.02", "O 0.00 -3.08 -3.08", "O 0.00 1.03 -3.11", "O 0.00 -3.12 1.03"]}, {"method": "HSE06", "charge": 2, "stable_for_fermi_levels_eV": [2.16, 3.3], "net_spin_μB": 1, "structure": "One F lies on a 6-fold site of O, with 6 Mg at 2.20 to 2.24 Å. A 6-fold site of O is empty, 2.96 Å from the F. Its largest moments, in μB, are 0.14 on Mg, 0.14 on Mg, 0.12 on Mg, 0.12 on Mg, 0.11 on Mg and 0.11 on Mg.", "energy_eV": {"HSE06": 324.216}, "of_which_Kumagai_Oba_correction_eV": 0.621, "nearest_atoms": ["F -1.05 0.00 1.04", "Mg -1.06 -2.20 1.06", "Mg -1.17 0.00 -1.16", "Mg 1.05 2.21 -1.05", "Mg 1.05 -2.21 -1.04", "Mg 1.16 0.00 1.17", "Mg -1.06 2.21 1.06", "Mg 3.27 0.00 -1.05", "Mg 1.05 0.00 -3.27", "Mg -3.28 0.00 1.07", "Mg -1.07 0.00 3.28", "O -1.03 -2.05 -1.02", "O 1.02 -2.05 1.03", "O 1.02 2.05 1.03", "O -1.03 2.05 -1.02", "O 3.12 -2.08 -1.04", "O 3.12 2.08 -1.04", "O 1.04 2.08 -3.12", "O 3.12 0.00 -3.12", "O 1.04 -2.08 -3.12", "O -3.13 -2.08 1.05"]}, {"method": "HSE06", "charge": 1, "stable_for_fermi_levels_eV": [3.3, 6.54], "net_spin_μB": 0, "structure": "One F lies on a 6-fold site of O, with 6 Mg at 2.16 to 2.26 Å. A 6-fold site of O is empty, 3.03 Å from the F.", "energy_eV": {"HSE06": 327.518}, "of_which_Kumagai_Oba_correction_eV": 0.132, "nearest_atoms": ["F -1.07 0.00 1.07", "Mg -1.04 0.00 -1.18", "Mg 1.18 0.00 1.04", "Mg 1.07 -2.12 -1.07", "Mg 1.07 2.12 -1.07", "Mg 3.22 0.00 -1.08", "Mg 1.08 0.00 -3.22", "Mg -3.24 0.00 1.03", "Mg -1.03 0.00 3.24", "Mg -1.03 -2.21 1.03", "Mg -1.03 2.21 1.03", "O -3.11 0.00 3.11", "O -3.11 -2.08 1.03", "O -1.03 -2.08 3.11", "O -3.11 2.08 1.03", "O -1.03 2.08 3.11", "O -3.11 0.00 -1.05", "O 1.05 0.00 3.11"]}, {"method": "HSE06", "charge": 0, "stable_for_fermi_levels_eV": null, "net_spin_μB": 1, "structure": "One F lies 0.42 Å from a 6-fold site of O, with 6 Mg at 1.96 to 2.49 Å. A 6-fold site of O is empty, 3.38 Å from the F. Its largest moments, in μB, are 0.14 on Mg, 0.14 on Mg and 0.12 on F.", "energy_eV": {"HSE06": 334.095}, "of_which_Kumagai_Oba_correction_eV": 0}, {"method": "HSE06", "charge": -1, "stable_for_fermi_levels_eV": null, "net_spin_μB": 0, "structure": "One F lies 0.75 Å from a 6-fold site of O, with 3 Mg at 1.89 to 1.90 Å. A 6-fold site of O is empty, 3.62 Å from the F.", "energy_eV": {"HSE06": 340.934}, "of_which_Kumagai_Oba_correction_eV": 0.219}], "search": {"charges_tried": [-1, 0, 1, 2, 3], "r2SCAN_relaxations_in_the_small_cell": 203, "r2SCAN_relaxations_in_the_main_cell": 15, "HSE06_relaxations": 7}, "host_crystal": {"lattice": "relaxed in r²SCAN", "primitive_cell_Å": ["2.1022 -2.1022 0.0000", "-2.1022 0.0000 -2.1022", "2.1022 2.1022 0.0000"], "atoms_Å": ["Mg 0.0000 0.0000 0.0000", "O 2.1022 0.0000 0.0000"], "static_permittivity_in_r2SCAN_xx_yy_zz": [9.8, 9.8, 9.8], "supercells": {"small": {"atoms": 78, "nearest_image_Å": 9.9}, "main": {"atoms": 160, "nearest_image_Å": 12.6, "matrix": [[1, 4, 5], [-1, -2, 3], [3, -2, -1]], "k_point": [0.23, -0.23, -0.25]}, "large": {"atoms": 350, "nearest_image_Å": 16}}}, "run_times": ["search of many r²SCAN relaxations, four at a time, in the small cell, 10 runs (77 to 78 atoms): 364 to 758 s each on 16 vCPUs (AMD EPYC, Intel Xeon).", "r²SCAN relaxation, in the main cell, 17 runs: 43 to 194 s each on 8 vCPUs (AMD EPYC, Intel Xeon).", "HSE06 band edges, in the primitive cell (2 atoms): 10 s on 32 vCPUs (AMD EPYC).", "r²SCAN band edges, in the primitive cell, 2 runs (2 atoms): 6 to 21 s each on 32 vCPUs (AMD EPYC).", "HSE06 relaxation, in the main cell, 8 runs: 5 to 13 s each on one H100.", "r²SCAN relaxation, in the large cell, 5 runs: 5 to 8 s each on one H100.", "PBE0 relaxation, in the main cell, 5 runs: 5 to 10 s each on one H100.", "PBE0 band edges, in the primitive cell (2 atoms): 7 s on 32 vCPUs (AMD EPYC)."]}